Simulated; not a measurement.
{"material": "amorphous Nd₀.₇Ta₀.₃O₁.₈ on GaN", "family": "amorphous insulators on GaN and silicon carbide", "design": {"channel": "GaN", "host": "Nd", "guest": "Ta", "share": 0.3, "nitrogen": 0}, "what": "one cell of amorphous Nd₀.₇Ta₀.₃O₁.₈", "formula": "Nd24Ta10O61", "method": "Quenched from the melt with the learned potential PET-MAD, which also gave the vibrations, and relaxed with its cell in r²SCAN (our DFT code). The gap with vibrations is from one snapshot, so its difference from the gap at rest is noisy. A gap is at Γ. It passes over one filled level for every 20 anions, and up to as many empty ones that are spread over fewer than ten atoms. The optical permittivity is from r²SCAN in VASP.", "check_against_measurements": {"summary": "Barriers for holes were compared with 18 photoemission values from three groups, mostly of simple oxides on GaN. A change of insulator within one group's values was 0.63 eV off, against 1.03 eV for predicting no change, but among the metal oxides alone it was hardly better than predicting no change. Barriers for electrons failed the same check (1.6 eV off, no better than no change), and oxynitrides, the interface's own dipole and the other properties are unchecked.", "properties": {"barrier for holes": {"bar": "missed, with an error in a change of 0.63 eV, where 0.5 was allowed and predicting no change gives 1.03", "least_change_taken_as_resolved": "0.65 eV"}}, "failed": {"barrier for electrons": "an error in a change of 1.63 eV, against a bar of 0.50 and 1.60 for predicting no change"}}, "caveats": ["The learned potential treated Nd as La. DFT has Nd with its 4f shell in the core, so the edges leave out any 4f levels.", "The hybrid's gaps of these glasses can miss those of real films by about 2 eV either way. Silica's is 9.9 eV against a measured 8.9 (Afanas'ev and Stesmans, 2000), and MgO's barriers on GaN are 2.3 eV for holes and 0.1 for electrons, against a measured 1.2 and 2.8 (Supardan and colleagues, 2019)."], "caution": "Some of these results are doubtful; see the notes after them.", "quench_ps": 13.8, "partly_crystallised": false, "density_g_cm3": 6.979, "optical_permittivity_zz": 4.048, "gap_ev": {"r2scan": 3.938, "hse06": 4.96, "dielectric_dependent_pbe0": 5.684, "dielectric_dependent_pbe0_with_vibrations": 5.611}, "cations": {"Nd": {"anions_around": 6.792, "median_bond_angstrom": 2.417}, "Ta": {"anions_around": 5.9, "median_bond_angstrom": 1.98}}, "largest_force_left_ev_angstrom": 0.064, "structure_from_learned_potential": {"lattice_angstrom": [[11.666, 0.0, 0.0], [0.0, 11.666, 0.0], [0.0, 0.0, 11.666]], "sites_fractional": [["O", 0.0705, 0.7142, 0.1348], ["O", 0.7245, 0.7269, 0.7393], ["O", 0.2445, 0.3983, 0.7206], ["Nd", 0.5612, 0.4631, 0.8958], ["Nd", 0.3598, 0.029, 0.1612], ["O", 0.7566, 0.4618, 0.8473], ["Ta", 0.5375, 0.5544, 0.5032], ["O", 0.8939, 0.5845, 0.2991], ["Nd", 0.5153, 0.3056, 0.2356], ["Ta", 0.936, 0.1084, 0.207], ["Nd", 0.3308, 0.5851, 0.7206], ["Nd", 0.8651, 0.8625, 0.7858], ["O", 0.4811, 0.4025, 0.4155], ["O", 0.9752, 0.4004, 0.5002], ["Nd", 0.1644, 0.6363, 0.9773], ["O", 0.0063, 0.8579, 0.6358], ["Ta", 0.7153, 0.1332, 0.653], ["O", 0.5593, 0.6737, 0.9669], ["O", 0.1798, 0.1716, 0.7739], ["O", 0.3525, 0.5092, 0.9161], ["O", 0.4616, 0.6244, 0.3676], ["Ta", 0.215, 0.0869, 0.632], ["Nd", 0.7809, 0.4641, 0.1614], ["O", 0.8594, 0.3543, 0.0268], ["O", 0.3945, 0.1039, 0.6696], ["Nd", 0.8371, 0.1749, 0.9442], ["O", 0.0989, 0.8068, 0.3502], ["O", 0.6663, 0.1442, 0.8044], ["O", 0.5823, 0.45, 0.0918], ["O", 0.8293, 0.0818, 0.3684], ["O", 0.4527, 0.2963, 0.8312], ["Nd", 0.0496, 0.5784, 0.4347], ["Nd", 0.6957, 0.9842, 0.2569], ["Ta", 0.1943, 0.7959, 0.2132], ["Ta", 0.7696, 0.6609, 0.3887], ["O", 0.2051, 0.9506, 0.746], ["Nd", 0.3314, 0.7873, 0.4649], ["O", 0.0133, 0.1363, 0.0669], ["O", 0.5048, 0.9099, 0.4691], ["Ta", 0.3249, 0.4997, 0.3644], ["Nd", 0.1205, 0.0285, 0.9352], ["Nd", 0.7824, 0.552, 0.6671], ["Nd", 0.1428, 0.2257, 0.3722], ["O", 0.2522, 0.7311, 0.8213], ["O", 0.2403, 0.6387, 0.3416], ["O", 0.9543, 0.2605, 0.2752], ["O", 0.1852, 0.6998, 0.6049], ["O", 0.2641, 0.9746, 0.5196], ["O", 0.8984, 0.5835, 0.0089], ["O", 0.9575, 0.2956, 0.8412], ["O", 0.4574, 0.6902, 0.6003], ["O", 0.9595, 0.5071, 0.7499], ["O", 0.0922, 0.455, 0.9469], ["Nd", 0.0435, 0.321, 0.6716], ["Nd", 0.5931, 0.8347, 0.63], ["O", 0.3744, 0.459, 0.2154], ["O", 0.1868, 0.9206, 0.1083], ["Ta", 0.9241, 0.4534, 0.9065], ["O", 0.0622, 0.0577, 0.3058], ["O", 0.783, 0.122, 0.1357], ["O", 0.6881, 0.6486, 0.2366], ["O", 0.319, 0.1735, 0.2892], ["O", 0.3527, 0.5105, 0.5309], ["O", 0.2959, 0.699, 0.1202], ["O", 0.5356, 0.097, 0.2659], ["O", 0.5406, 0.8998, 0.0829], ["O", 0.8364, 0.2295, 0.6266], ["O", 0.8019, 0.8158, 0.3592], ["O", 0.7553, 0.9798, 0.6315], ["O", 0.9007, 0.9397, 0.1938], ["O", 0.3285, 0.8713, 0.2825], ["O", 0.5515, 0.9049, 0.8301], ["O", 0.0412, 0.784, 0.8537], ["O", 0.9398, 0.0272, 0.8605], ["Nd", 0.4129, 0.319, 0.6279], ["Nd", 0.8822, 0.7519, 0.1391], ["O", 0.8799, 0.6523, 0.5141], ["O", 0.549, 0.4862, 0.658], ["O", 0.6439, 0.6921, 0.4975], ["Nd", 0.9723, 0.9378, 0.4385], ["O", 0.6017, 0.1834, 0.5534], ["Nd", 0.819, 0.2924, 0.4214], ["Nd", 0.435, 0.0833, 0.4492], ["Ta", 0.6048, 0.8255, 0.9585], ["Nd", 0.2545, 0.334, 0.9082], ["O", 0.072, 0.1166, 0.5596], ["O", 0.6973, 0.3313, 0.2765], ["O", 0.3151, 0.122, 0.9843], ["O", 0.7616, 0.8391, 0.9805], ["Nd", 0.483, 0.6259, 0.1584], ["O", 0.1859, 0.4231, 0.3785], ["O", 0.269, 0.2166, 0.5349], ["Ta", 0.1366, 0.8052, 0.7219], ["Nd", 0.4589, 0.0969, 0.8486], ["O", 0.6943, 0.4984, 0.4618]]}, "structure_after_r2scan": {"lattice_angstrom": [[11.042, 0.17, -0.429], [0.17, 11.572, 0.12], [-0.429, 0.12, 11.653]], "sites_fractional": [["O", 0.0805, 0.7242, 0.0823], ["O", 0.7034, 0.7397, 0.7784], ["O", 0.2278, 0.3976, 0.7076], ["Nd", 0.5657, 0.4545, 0.8955], ["Nd", 0.2888, 0.0738, 0.1888], ["O", 0.7677, 0.4162, 0.8588], ["Ta", 0.5344, 0.5424, 0.5036], ["O", 0.9063, 0.5997, 0.2995], ["Nd", 0.5148, 0.3062, 0.2256], ["Ta", 0.9271, 0.1245, 0.2072], ["Nd", 0.3209, 0.5818, 0.6949], ["Nd", 0.8682, 0.8713, 0.7716], ["O", 0.4827, 0.4089, 0.4001], ["O", 0.9986, 0.3797, 0.496], ["Nd", 0.2048, 0.6682, 0.941], ["O", 0.9726, 0.86, 0.6011], ["Ta", 0.7214, 0.1262, 0.6972], ["O", 0.5769, 0.6486, 0.9575], ["O", 0.2309, 0.1672, 0.7713], ["O", 0.3524, 0.5253, 0.8939], ["O", 0.4564, 0.6276, 0.3646], ["Ta", 0.2228, 0.0635, 0.6422], ["Nd", 0.8036, 0.4463, 0.1896], ["O", 0.9101, 0.3639, 0.0499], ["O", 0.3969, 0.0164, 0.6951], ["Nd", 0.8303, 0.213, 0.9457], ["O", 0.0761, 0.8123, 0.2967], ["O", 0.6466, 0.1602, 0.8317], ["O", 0.6024, 0.4328, 0.09], ["O", 0.832, 0.0857, 0.3669], ["O", 0.4435, 0.2968, 0.8368], ["Nd", 0.0621, 0.5632, 0.438], ["Nd", 0.6902, 0.9793, 0.2334], ["Ta", 0.1981, 0.8036, 0.181], ["Ta", 0.7737, 0.6674, 0.4003], ["O", 0.1386, 0.9637, 0.755], ["Nd", 0.3253, 0.7817, 0.4445], ["O", 0.9981, 0.1313, 0.0666], ["O", 0.481, 0.9104, 0.4842], ["Ta", 0.324, 0.5023, 0.3332], ["Nd", 0.1122, 0.0756, 0.9184], ["Nd", 0.7728, 0.5552, 0.6798], ["Nd", 0.1386, 0.247, 0.3961], ["O", 0.2793, 0.7598, 0.7709], ["O", 0.2324, 0.6476, 0.3109], ["O", 0.9397, 0.2747, 0.2798], ["O", 0.1674, 0.6873, 0.5709], ["O", 0.2048, 0.9191, 0.5512], ["O", 0.8641, 0.5908, 0.0161], ["O", 0.0365, 0.2694, 0.8796], ["O", 0.4498, 0.6856, 0.5909], ["O", 0.9538, 0.4888, 0.7634], ["O", 0.1063, 0.4957, 0.9604], ["Nd", 0.0359, 0.3114, 0.6853], ["Nd", 0.536, 0.85, 0.6686], ["O", 0.3775, 0.4687, 0.1876], ["O", 0.1777, 0.9343, 0.0759], ["Ta", 0.9353, 0.4742, 0.9337], ["O", 0.0894, 0.0819, 0.2952], ["O", 0.7637, 0.1447, 0.1239], ["O", 0.6788, 0.6024, 0.2757], ["O", 0.3249, 0.2192, 0.3113], ["O", 0.3369, 0.4965, 0.5127], ["O", 0.325, 0.7224, 0.1038], ["O", 0.5171, 0.0927, 0.2496], ["O", 0.6505, 0.812, 0.1111], ["O", 0.831, 0.2359, 0.6494], ["O", 0.7979, 0.8196, 0.3567], ["O", 0.7082, 0.9707, 0.6537], ["O", 0.8961, 0.957, 0.2027], ["O", 0.3136, 0.8952, 0.277], ["O", 0.5562, 0.9084, 0.8815], ["O", 0.0436, 0.7462, 0.7995], ["O", 0.8726, 0.0668, 0.811], ["Nd", 0.409, 0.3176, 0.6373], ["Nd", 0.902, 0.7597, 0.1526], ["O", 0.8871, 0.6222, 0.5266], ["O", 0.5319, 0.4852, 0.6731], ["O", 0.6519, 0.6755, 0.5112], ["Nd", 0.9863, 0.9416, 0.4169], ["O", 0.5897, 0.1855, 0.5873], ["Nd", 0.8177, 0.2773, 0.4483], ["Nd", 0.4673, 0.0944, 0.4454], ["Ta", 0.659, 0.7899, 0.9461], ["Nd", 0.2486, 0.3503, 0.9066], ["O", 0.0771, 0.1344, 0.5636], ["O", 0.6959, 0.3326, 0.3009], ["O", 0.3023, 0.1511, 0.003], ["O", 0.8225, 0.8366, 0.9635], ["Nd", 0.5127, 0.6248, 0.1462], ["O", 0.1738, 0.4305, 0.3336], ["O", 0.304, 0.1738, 0.5384], ["Ta", 0.1281, 0.8087, 0.6777], ["Nd", 0.4454, 0.0972, 0.8681], ["O", 0.6912, 0.4613, 0.5152]]}, "notes_on_the_results": {"known_limit": "Against 12 measured cases on GaN and SiC, ten of this method's conduction edges were within about 0.8 eV, as often high as low. MgO's was about 3 eV too low, and that of an oxide of Al and Ti 1.5 eV too high. So a change in the barrier for electrons between insulators was no better than predicting none. Where our DFT code holds a lanthanide's 4f shell in the core, it uses pslibrary's PAW files with an added f projector. That projector was set by agreement with VASP, so a repeat in VASP isn't wholly independent. "}, "run_times": ["r²SCAN and HSE06 on the channel's crystal in our DFT code (4 atoms): 11 s on 16 vCPUs (Intel Xeon).", "melt, quench and vibrations of the glass with PET-MAD, 6 runs (95 atoms): 1,737 to 1,846 s each on 4 vCPUs (AMD EPYC).", "r²SCAN relaxation of the glass in our DFT code, 6 runs (95 atoms): 216 to 646 s each on 16 vCPUs (AMD EPYC, Intel Xeon).", "levels of the glass in our DFT code, once with HSE06 and twice with dielectric-dependent PBE0, 6 runs (95 atoms): 263 to 421 s each on 16 vCPUs (AMD EPYC, Intel Xeon).", "melt and quench of the insulator on the channel with PET-MAD, 10 runs (278 atoms): 672 to 1,370 s each on 16 vCPUs (AMD EPYC, Intel Xeon).", "r²SCAN relaxation of the stack in our DFT code, 10 runs (368 atoms): 558 to 1,104 s each on 16 vCPUs (AMD EPYC, Intel Xeon)."]}